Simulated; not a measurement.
{"formula": "Ba3PtAg", "space_group": "Cmmm", "property": "Bader charges", "method": {"name": "r²SCAN, with Bader's analysis of the density", "program": "our DFT code", "known_error": "In our tests on over 100 crystals, our DFT code's and VASP's mean charges of an element differed by 0.01 e in the median, and by about 0.3 e at most, in perchlorates, where our DFT code's match a calculation with all the electrons."}, "notes": ["Sites are numbered by element in the order of the structure's list, and are given only where an element's atoms differ by 0.05 e or more.", "A Bader charge is not an oxidation state: in a salt it's usually smaller, and in an alloy it also counts how the atoms share the space.", "Our own script averages the atoms' charges, and gives any maximum of the density on a bond between two like atoms of a non-metal or metalloid to those atoms.", "Electrons between the atoms, as in an electride, count as an atom's unless the density has a maximum there.", "The values leave out spin–orbit coupling."], "structure": {"cell": {"a": 11.291, "b": 15.827, "c": 4.557}, "sites": [["Ba", "4i", 0, 0.3412, 0], ["Ba", "8q", 0.1855, 0.1257, 0.5], ["Pt", "4e", 0.25, 0.25, 0], ["Ag", "2a", 0, 0, 0], ["Ag", "2c", 0.5, 0, 0.5]], "relaxed_in": "r²SCAN", "starting_structure": "a calculated one from the Alexandria database"}, "values": {"mean_charges_e": {"Ba": 1.05, "Pt": -1.81, "Ag": -1.35}, "charges_of_unlike_sites_e": {"Ag1": -1.25, "Ag2": -1.45}, "mean_basin_volumes_Å3": {"Ba": 35.6, "Pt": 43.9, "Ag": 52.9}}, "ground_state": {"method": "r²SCAN", "program": "our DFT code", "energy_above_hull_meV_per_atom": 66, "magnetic_order": "none"}, "run_times": {"this_property": ["Our DFT code, r²SCAN single point with Bader charges (10 atoms, 275 k-points): 17 s on 16 vCPUs (AMD EPYC)."]}}